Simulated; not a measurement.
{"formula": "GeSiS3", "space_group": "P2_1/c", "property": "point defect", "of": {"defect": "interstitial S"}, "method": {"name": "HSE06 supercell at one k-point, with the atoms held where r²SCAN+rVV10 left them after a search in PBEsol, and corrected for its size", "program": "VASP 6.6.1, with our DFT code for the band gap and the permittivities, and pydefect 0.10.1 for the correction", "known_error": "This sort of defect wasn't checked systematically, but donors' levels deeper than 0.1 eV were 0.3 eV from measured ones on average, and anion vacancies' 0.5 eV."}, "notes": ["Charges from +2 to −2 were calculated, in a supercell of 60 atoms whose images lie 10.5 Å apart. There, at one mean-value k-point, away from Γ, VASP relaxed 16 defect structures with PBEsol, and then, with r²SCAN+rVV10, the best at each charge that the defect held. A relaxation stops, often at its first step in the second functional, once it is predicted to gain under 4 meV more in the first or 8 meV in the second, and that gain is counted. One that runs out of steps may have up to 50 meV left. The size correction (after Kumagai and Oba) uses a static permittivity of 5.9 to 14.5 by axis.", "VASP then ran HSE06 on six of the defect's structures and on the perfect cell, with the atoms held. Those are the states that were stable in r²SCAN or might become so, and the hybrid hasn't tested any other charge. The valence-band top is the perfect cell's highest level, moved by r²SCAN's step from its k-point to the true top, and the gap of 2.9 eV is HSE06's by our DFT code.", "Only its likeliest places were calculated, so a lower one may have been missed. Only the nearest neighbours are listed, so longer bonds may be left out.", "The remaining notes are on the crystal's structure and ground state.", "The gap in r²SCAN+rVV10 is typically 20 to 30% too narrow, by our tests."], "caution": "Some of these results are doubtful; see the notes after them.", "structure": {"cell": {"a": 7.05, "b": 10.491, "c": 6.562, "beta": 107.14}, "sites": [["Ge", "4e", 0.1244, 0.0429, 0.2774], ["Si", "4e", 0.3083, 0.7245, 0.4861], ["S", "4e", 0.0492, 0.664, 0.9], ["S", "4e", 0.2169, 0.5296, 0.4398], ["S", "4e", 0.5084, 0.7355, 0.8039]], "relaxed_in": "r²SCAN+rVV10", "starting_structure": "a calculated one from the Alexandria database"}, "values": {"host_band_gap_eV": 2.9, "stable_charges": [2, 0, -2], "transition_levels": [{"charges": "+2/0", "above_valence_band_eV": 0.69, "below_conduction_band_eV": 2.2}, {"charges": "0/-2", "above_valence_band_eV": 1.36, "below_conduction_band_eV": 1.54}]}, "ground_state": {"method": "r²SCAN+rVV10", "program": "our DFT code", "energy_above_hull_meV_per_atom": 26, "magnetic_order": "none"}, "notes_on_the_results": {"notes": ["As the Fermi level rises through the gap, the defect's charge goes from +2 to 0, then −2. (+2/0) lies 0.69 eV above the valence-band top and 2.20 eV below the conduction-band bottom. It takes more than one electron at once (negative U), and there the charge +1 lies 0.40 eV higher. (0/−2) lies 1.36 eV above the valence-band top and 1.54 eV below the conduction-band bottom. It takes more than one electron at once (negative U), and there the charge −1 lies 0.25 eV higher.", "Counting from the valence-band top, the study from r²SCAN+rVV10's energies, in the same gap, has (+2/0) at 0.56 eV; (0/−2) at 1.24 eV.", "At a charge of −2, it has 1 Si at 2.22 Å and 2 Ge at 2.42 to 2.48 Å. At a charge of 0, it has 1 S at 2.05 Å. At a charge of +2, it has 1 S at 2.04 Å and 1 Ge at 2.24 Å, and 2 Ge atoms have moved 0.6 to 0.8 Å away from it.", "HSE06 often makes so wide a gap too narrow, by a few tenths of an eV or, in the widest, by over 2 eV, so levels may lie further from one edge or both than is given, and one just inside the true gap may be missed."]}, "run_times": {"this_property": ["Our DFT code, r²SCAN single point, 2 runs (20 atoms): 10 s (24 k-points) and 17 s (90 k-points) on 4 vCPUs (Intel Xeon 6975P-C).", "Our DFT code, r²SCAN single point with band energies, 3 runs (20 atoms, 24 k-points): from 11 s (bands at 17 k-points) to 36 s (bands at 78 k-points) on 4 vCPUs, summing to 65 s.", "Our DFT code, r²SCAN single point with band energies (20 atoms, 48 k-points, bands at 4 k-points): 3 s on one H100 GPU.", "Our DFT code, HSE06 single point with band energies (20 atoms, 24 k-points, bands at 2 k-points): 3.9 min on 16 vCPUs (AMD EPYC).", "Our DFT code, r²SCAN DFPT Γ-point phonons, permittivity and Born charges with their ground state (20 atoms, 32 k-points, further k-points of its own for the field's response): 2.5 min on 4 vCPUs (AMD EPYC 9R45).", "pydefect, finite-size charge corrections, 27 runs: 2 to 7 s each on 4 vCPUs (AMD EPYC), summing to 85 s.", "Its runs, timed or not, include those on the perfect crystal, and the semilocal search for the defect's structures."]}}